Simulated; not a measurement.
{"formula": "YAgZn17", "space_group": "R3m", "property": "electric field gradients and quadrupole couplings", "method": {"name": "r²SCAN", "program": "dft", "known_error": "In our tests on 74 crystals, 83 quadrupole couplings of various elements lay typically 10% from the measured ones, and within 25% four times in five, though small ones can be far off."}, "caution": "Some of these results are doubtful; see the notes after them.", "values": {"sites": null}, "structure": {"cell": {"a": 8.795, "c": 13.113}, "sites": [["Y", "3a", 0, 0, 0.0002], ["Ag", "3a", 0, 0, 0.2536], ["Zn", "3a", 0, 0, 0.565], ["Zn", "3a", 0, 0, 0.763], ["Zn", "9b", 0.1655, 0.8345, 0.1523], ["Zn", "9b", 0.168, 0.832, 0.8416], ["Zn", "9b", 0.1695, 0.8305, 0.5047], ["Zn", "18c", 0.03, 0.3528, 0.3333]], "relaxed_in": "r²SCAN", "starting_structure": "a calculated one from the Alexandria database"}, "ground_state": {"method": "r²SCAN", "program": "dft", "energy_above_hull_meV_per_atom": 34, "magnetic_order": "none"}, "notes_on_the_results": {"notes": ["The gradients are for atoms at rest. Vzz is the tensor's principal value of largest size, in 10²¹ V/m², and η its asymmetry. C_Q is the size of eQVzz/h, for ⁶⁷Zn, which has spin 5/2 and Q = +122 mb (Stone, IAEA, INDC(NDS)-0833, 2021). A site's number counts its element's sites in the structure's order. None is given as a value, since a gradient at Zn didn't settle.", "The gradient at Zn1 didn't settle, since its Vzz of about −0.37 changes by 0.14 on a coarser mesh of k-points.", "At Zn2, Vzz = −3.27 along c (towards a neighbouring Zn) and η = 0, so ⁶⁷Zn has C_Q = 9.64 MHz and its highest NQR line at 2.89 MHz.", "At Zn3, Vzz = +2.65 at 63° to its shortest bond (to Zn) and η = 0.28, so ⁶⁷Zn has C_Q = 7.81 MHz and its highest NQR line at 2.31 MHz.", "At Zn4, Vzz = +2.15 at 77° to its shortest bond (to Zn) and η = 0.50, so ⁶⁷Zn has C_Q = 6.35 MHz and its highest NQR line at 1.82 MHz.", "At Zn5, Vzz = +1.08 towards a neighbouring Zn and η = 0.02, so ⁶⁷Zn has C_Q = 3.19 MHz and its highest NQR line at 0.956 MHz. A coarser mesh of k-points changes it by 10%.", "At Zn6, Vzz = +4.23 at right angles to c and η = 0.50, so ⁶⁷Zn has C_Q = 12.5 MHz and its highest NQR line at 3.59 MHz.", "Vzz at other sites: Y +1.58, Ag +5.34.", "At another element's site that isn't called unsure, a coarser mesh of k-points may change the gradient by up to a quarter, or by 0.04 × 10²¹ V/m² where it is small."]}, "run_times": {"this_property": ["r²SCAN single point with electric field gradients, 2 runs (19 atoms): 29 s (704 k-points) and 37 s (400 k-points) on 16 vCPUs (AMD EPYC)."]}}